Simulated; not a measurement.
{"formula": "Cu2CdSiTe2S2", "space_group": "Fmm2", "property": "point defect", "of": {"defect": "S on Te's site"}, "method": {"name": "r²SCAN supercell at one k-point, searched from several starting structures in PBEsol, corrected for its size, and set against HSE06's band edges", "program": "VASP 6.6.1, with our DFT code for the band edges and the permittivity, and pydefect 0.10.1 for the correction"}, "notes": ["Charges from +2 to −2 were calculated, in a supercell of 48 atoms whose images lie 10.7 Å apart. There, at one mean-value k-point, away from Γ, VASP relaxed 15 defect structures with PBEsol, and then, with r²SCAN, the best at each charge that the defect held. A relaxation stops, often at its first step in the second functional, once it is predicted to gain under 4 meV more in the first or 8 meV in the second, and that gain is counted. One that runs out of steps may have up to 50 meV left. The size correction (after Kumagai and Oba) uses a static permittivity of 10.9 to 12.3 by axis.", "An electron that might trap itself beside it wasn't sought. Only the nearest neighbours are listed, so longer bonds may be left out.", "The remaining notes are on the crystal's structure and ground state.", "r²SCAN puts Cu's and Ag's filled d levels too high, so such a compound's gap is typically 0.6 to 1.1 eV too narrow, and can close."], "caution": "Some of these results are doubtful; see the notes after them.", "values": {"host_band_gap_eV": 1.17, "stable_charges": [0], "transition_levels": [], "formation_energy_with_fermi_level_at_valence_band_top_eV": {"0": 0.01}, "formation_energy_with_fermi_level_in_mid_gap_eV": 0.01, "growth_for_these_energies": {"favours_the_defect": "most", "chemical_potentials_from_elements_at_0_K_eV": {"S": -1.0, "Te": -0.18}, "in_equilibrium_with": ["the phases into which the crystal would decompose, in its place", "solid Cu₄Si from our own calculations", "solid SiS₂ from the Materials Project", "solid Cu₅Si₂S₇ (structure by analogy)", "solid Cu₃SiTe₄ from Alexandria"]}}, "structure": {"cell": {"a": 8.194, "b": 8.265, "c": 11.006}, "sites": [["Cu", "8b", 0.25, 0.25, 0], ["Cd", "4a", 0, 0, 0.2079], ["Si", "4a", 0, 0, 0.7114], ["Te", "8c", 0, 0.231, 0.859], ["S", "8d", 0.2143, 0, 0.5947]], "relaxed_in": "r²SCAN", "starting_structure": "a calculated one from the Open Quantum Materials Database"}, "ground_state": {"method": "r²SCAN", "program": "our DFT code", "energy_above_hull_meV_per_atom": 77, "magnetic_order": "none"}, "notes_on_the_results": {"notes": ["Aligned by the mean electrostatic potential, HSE06's valence-band top lies 0.47 eV below r²SCAN's, and its conduction-band bottom 0.06 eV above r²SCAN's, whose gap is 0.64 eV with the supercell's settings. These values leave out spin–orbit coupling, which narrows the ground state's gap by 0.02 eV. Unless it is said below, a deep level stays put while those edges move, so its depth changes by that edge's shift.", "The defect is neutral at every Fermi level, with no level in the gap.", "At a charge of 0, it has 1 Si at 2.18 Å, 2 Cu at 2.33 Å and 1 Cd at 2.59 Å, where Te had 1 Si at 2.51 Å, 2 Cu at 2.57 Å and 1 Cd at 2.78 Å.", "These energies put the crystal 77 meV per atom above its competing phases of other formulas, so it is taken as level with them, which narrows the chemical potentials' range or fixes them.", "No growth is in equilibrium with so unstable a crystal. Its own atoms' chemical potentials are on average 0.08 eV higher than those that are used, and one element's may be many times that, which would shift the formation energies, but not the levels."], "on_the_method": {"known_error": "This sort of defect wasn't checked systematically, but donors' levels deeper than 0.1 eV were 0.4 eV from measured ones on average, and anion vacancies' 0.6 eV; formation energies were 0.5 eV off for Schottky and Frenkel pairs, nearly all in halides, and a like calculation of neutral oxygen vacancies was 0.8 eV off."}}, "run_times": {"this_property": ["Our DFT code, r²SCAN single point (8 atoms, 4×4×4 k-mesh): 12 s on 4 vCPUs (AMD EPYC).", "Our DFT code, HSE06 single point with band energies (8 atoms, 75 k-points, bands at 1 k-point): 56 s on 16 vCPUs (AMD EPYC).", "Our DFT code, r²SCAN single point with band energies (8 atoms, 5×5×5 k-mesh, bands at 4 k-points): 17 s on 4 vCPUs (AMD EPYC).", "Our DFT code, r²SCAN DFPT Γ-point phonons, permittivity and Born charges with their ground state (8 atoms, 200 k-points, further k-points of its own for the field's response): 84 s on 16 vCPUs (AMD EPYC).", "pydefect, finite-size charge corrections, 12 runs: 2 to 3 s each on 4 vCPUs (AMD EPYC), summing to 25 s.", "Its runs, timed or not, include those on the perfect crystal, and any on an element, but not those behind its hull of competing phases."]}}